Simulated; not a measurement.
{"formula": "Mg(IO3)2", "space_group": "P2_1", "property": "Raman spectrum", "method": {"name": "harmonic modes at Γ, from force constants, Born charges and Raman tensors by perturbation theory in r²SCAN, with Placzek's formula for a powder's areas at 532 nm and 300 K, off resonance", "program": "The DFT code, with our own scripts for the modes, their symmetries and their areas", "known_error": "In our tests on 40 insulators, half of 110 measured Raman lines were met within 1.4%, and nine in ten within 7%; the line of largest area was the one that is measured strongest in 8 of 10 crystals (whose spectra we took from memory), and no efficiency was set against a measured one."}, "notes": ["Strongest means of largest area. Widths aren't calculated, and a narrow line may stand taller.", "Only a few kinds of bond are examined in naming a mode's motion, so it may also stretch others.", "Stability away from Γ wasn't calculated.", "The values leave out spin–orbit coupling.", "The remaining notes are on the crystal's structure and ground state.", "The gap in r²SCAN is typically 20 to 30% too narrow, by our tests."], "caution": "The crystal's structure or ground state is in some doubt; see the notes after the results.", "values": {"lines_allowed_by_symmetry": 51, "strongest_line_cm-1": 800, "strongest_line_percent_of_area": 13, "strongest_line_efficiency_1e-9_per_cm_per_sr": 270, "total_efficiency_1e-9_per_cm_per_sr": 2100, "lines": [{"frequency_cm-1": 60, "symmetry": "A", "area_percent_of_strongest": 30, "kinetic_energy_and_motion": "I 65%, O 34%; shifts IO₃ groups"}, {"frequency_cm-1": 79, "symmetry": "B", "area_percent_of_strongest": 5, "kinetic_energy_and_motion": "O 48%, I 46%; shifts IO₃ groups"}, {"frequency_cm-1": 87, "symmetry": "A", "area_percent_of_strongest": 12, "kinetic_energy_and_motion": "I 62%, O 33%; shifts IO₃ groups"}, {"frequency_cm-1": 97, "symmetry": "B", "area_percent_of_strongest": "<1", "kinetic_energy_and_motion": "I 62%, O 28%; shifts IO₃ groups"}, {"frequency_cm-1": 105, "symmetry": "A", "area_percent_of_strongest": 6, "kinetic_energy_and_motion": "I 65%, O 33%; shifts IO₃ groups"}, {"frequency_cm-1": 115, "symmetry": "B", "area_percent_of_strongest": "<1", "kinetic_energy_and_motion": "I 75%, O 23%; shifts IO₃ groups"}, {"frequency_cm-1": 119, "symmetry": "A", "area_percent_of_strongest": 11, "kinetic_energy_and_motion": "I 64%, O 31%; shifts IO₃ groups"}, {"frequency_cm-1": 132, "symmetry": "B", "area_percent_of_strongest": 7, "kinetic_energy_and_motion": "I 57%, O 39%; shifts IO₃ groups"}, {"frequency_cm-1": 142, "symmetry": "A", "area_percent_of_strongest": 11, "kinetic_energy_and_motion": "I 71%, O 29%; shifts IO₃ groups"}, {"frequency_cm-1": 151, "symmetry": "A", "area_percent_of_strongest": 11, "kinetic_energy_and_motion": "O 59%, I 41%; turns IO₃ groups"}, {"frequency_cm-1": 154, "symmetry": "B", "area_percent_of_strongest": 11, "kinetic_energy_and_motion": "O 72%, I 27%; turns IO₃ groups"}, {"frequency_cm-1": 159, "symmetry": "B", "area_percent_of_strongest": 10, "kinetic_energy_and_motion": "O 64%, I 35%; turns IO₃ groups"}, {"frequency_cm-1": 169, "symmetry": "A", "area_percent_of_strongest": 9, "kinetic_energy_and_motion": "O 88%; turns IO₃ groups"}, {"frequency_cm-1": 179, "symmetry": "B", "area_percent_of_strongest": 4, "kinetic_energy_and_motion": "O 85%; turns IO₃ groups"}, {"frequency_cm-1": 180, "symmetry": "A", "area_percent_of_strongest": 27, "kinetic_energy_and_motion": "O 95%; turns IO₃ groups"}, {"frequency_cm-1": 195, "symmetry": "A", "area_percent_of_strongest": 2, "kinetic_energy_and_motion": "O 74%, I 23%; turns IO₃ groups"}, {"frequency_cm-1": 223, "symmetry": "B", "area_percent_of_strongest": "<1", "kinetic_energy_and_motion": "O 91%; turns IO₃ groups"}, {"frequency_cm-1": 225, "symmetry": "B", "area_percent_of_strongest": "<1", "kinetic_energy_and_motion": "O 86%; turns IO₃ groups"}, {"frequency_cm-1": 234, "symmetry": "B", "area_percent_of_strongest": 5, "kinetic_energy_and_motion": "O 85%; turns IO₃ groups"}, {"frequency_cm-1": 247, "symmetry": "A", "area_percent_of_strongest": 3, "kinetic_energy_and_motion": "O 88%; turns IO₃ groups"}, {"frequency_cm-1": 250, "symmetry": "A", "area_percent_of_strongest": 27, "kinetic_energy_and_motion": "Mg 48%, O 45%"}, {"frequency_cm-1": 264, "symmetry": "A", "area_percent_of_strongest": 13, "kinetic_energy_and_motion": "O 64%, Mg 26%"}, {"frequency_cm-1": 275, "symmetry": "B", "area_percent_of_strongest": 1, "kinetic_energy_and_motion": "Mg 65%, O 30%"}, {"frequency_cm-1": 282, "symmetry": "A", "area_percent_of_strongest": 1, "kinetic_energy_and_motion": "Mg 52%, O 45%"}, {"frequency_cm-1": 308, "symmetry": "A", "area_percent_of_strongest": 17, "kinetic_energy_and_motion": "Mg 53%, O 45%"}, {"frequency_cm-1": 310, "symmetry": "B", "area_percent_of_strongest": 13, "kinetic_energy_and_motion": "Mg 59%, O 35%"}, {"frequency_cm-1": 315, "symmetry": "B", "area_percent_of_strongest": 21, "kinetic_energy_and_motion": "O 60%, Mg 34%; bends IO₃ groups"}, {"frequency_cm-1": 330, "symmetry": "A", "area_percent_of_strongest": 32, "kinetic_energy_and_motion": "O 87%; bends IO₃ groups"}, {"frequency_cm-1": 337, "symmetry": "B", "area_percent_of_strongest": 17, "kinetic_energy_and_motion": "O 71%, Mg 19%; bends IO₃ groups"}, {"frequency_cm-1": 339, "symmetry": "B", "area_percent_of_strongest": 9, "kinetic_energy_and_motion": "O 69%, Mg 22%; bends IO₃ groups"}, {"frequency_cm-1": 356, "symmetry": "A", "area_percent_of_strongest": 16, "kinetic_energy_and_motion": "O 92%; bends IO₃ groups"}, {"frequency_cm-1": 364, "symmetry": "A", "area_percent_of_strongest": 16, "kinetic_energy_and_motion": "O 83%; bends IO₃ groups"}, {"frequency_cm-1": 367, "symmetry": "B", "area_percent_of_strongest": 8, "kinetic_energy_and_motion": "O 86%; bends IO₃ groups"}, {"frequency_cm-1": 398, "symmetry": "B", "area_percent_of_strongest": 15, "kinetic_energy_and_motion": "O 78%, Mg 17%; bends IO₃ groups"}, {"frequency_cm-1": 402, "symmetry": "A", "area_percent_of_strongest": 11, "kinetic_energy_and_motion": "O 76%, Mg 21%; bends IO₃ groups"}, {"frequency_cm-1": 430, "symmetry": "A", "area_percent_of_strongest": 17, "kinetic_energy_and_motion": "O 81%; bends IO₃ groups"}, {"frequency_cm-1": 433, "symmetry": "B", "area_percent_of_strongest": 16, "kinetic_energy_and_motion": "O 78%, Mg 16%; bends IO₃ groups"}, {"frequency_cm-1": 447, "symmetry": "A", "area_percent_of_strongest": 5, "kinetic_energy_and_motion": "O 55%, Mg 38%; stretches Mg–O"}, {"frequency_cm-1": 459, "symmetry": "B", "area_percent_of_strongest": 3, "kinetic_energy_and_motion": "O 79%; bends IO₃ groups"}, {"frequency_cm-1": 729, "symmetry": "B", "area_percent_of_strongest": "<1", "kinetic_energy_and_motion": "O 89%; stretches I–O antisymmetrically"}, {"frequency_cm-1": 743, "symmetry": "A", "area_percent_of_strongest": 10, "kinetic_energy_and_motion": "O 88%; stretches I–O antisymmetrically"}, {"frequency_cm-1": 745, "symmetry": "B", "area_percent_of_strongest": 43, "kinetic_energy_and_motion": "O 88%; stretches I–O antisymmetrically"}, {"frequency_cm-1": 753, "symmetry": "A", "area_percent_of_strongest": 35, "kinetic_energy_and_motion": "O 88%; stretches I–O antisymmetrically"}, {"frequency_cm-1": 759, "symmetry": "B", "area_percent_of_strongest": 34, "kinetic_energy_and_motion": "O 89%; stretches I–O antisymmetrically"}, {"frequency_cm-1": 760, "symmetry": "A", "area_percent_of_strongest": 2, "kinetic_energy_and_motion": "O 89%; stretches I–O"}, {"frequency_cm-1": 774, "symmetry": "A", "area_percent_of_strongest": 57, "kinetic_energy_and_motion": "O 89%; stretches I–O antisymmetrically"}, {"frequency_cm-1": 800, "symmetry": "A", "area_percent_of_strongest": 100, "kinetic_energy_and_motion": "O 94%; stretches I–O"}, {"frequency_cm-1": 802, "symmetry": "B", "area_percent_of_strongest": 43, "kinetic_energy_and_motion": "O 92%; stretches I–O"}, {"frequency_cm-1": 816, "symmetry": "B", "area_percent_of_strongest": 1, "kinetic_energy_and_motion": "O 92%; stretches I–O symmetrically"}, {"frequency_cm-1": 820, "symmetry": "A", "area_percent_of_strongest": 7, "kinetic_energy_and_motion": "O 91%; stretches I–O"}, {"frequency_cm-1": 853, "symmetry": "B", "area_percent_of_strongest": 8, "kinetic_energy_and_motion": "O 90%; stretches I–O"}], "optical_modes_by_where_symmetry_allows_them": {"Raman and infrared": "26A + 25B"}, "mean_electronic_permittivity": 3.45}, "structure": {"cell": {"a": 5.506, "b": 5.161, "c": 9.457, "beta": 90.33}, "sites": [["Mg", "2a", 0.2325, 0, 0.2455], ["I", "2a", 0.2622, 0.5734, 0.5669], ["I", "2a", 0.2697, 0.0924, 0.8994], ["O", "2a", 0.0127, 0.2331, 0.3731], ["O", "2a", 0.089, 0.2875, 0.7786], ["O", "2a", 0.1567, 0.2143, 0.0662], ["O", "2a", 0.3322, 0.7843, 0.4195], ["O", "2a", 0.4494, 0.7764, 0.1073], ["O", "2a", 0.4712, 0.7216, 0.6925]], "relaxed_in": "r²SCAN", "starting_structure": "a calculated one from the Materials Project"}, "ground_state": {"method": "r²SCAN", "program": "dft", "energy_above_hull_meV_per_atom": 0, "magnetic_order": "none"}, "notes_on_the_results": {"notes": ["In the vibration at 800 cm⁻¹, with the largest move of an atom taken as 0.1 Å, the first-order changes of length include +0.03 to +0.11 Å for I–O (1.81 to 1.82 Å long) and −0.09 to −0.02 Å for Mg–O (2.06 to 2.12 Å long, and changing most at 2.06).", "For the three strongest lines, the sites with at least 15% of the kinetic energy are: O4 (48%) and O2 (17%) in the A line at 800 cm⁻¹; O3 (37%), O4 (20%) and O1 (19%) in the A line at 774 cm⁻¹; O1 (26%), O6 (24%) and O5 (19%) in the B line at 802 cm⁻¹. An element's sites are numbered in the structure's order.", "Polar modes are given at their transverse frequencies, with only the Raman area that is scattered within about 15 cm⁻¹ of those. Their longitudinal and oblique waves scatter at other frequencies, up to 864 cm⁻¹, and are left out of the lines, the total and the shares.", "The remaining notes are on the crystal's structure and ground state.", "Only estimates put some other structures of this formula higher, so one may still be lower. They rest on stored DFT results in the DFT code's r²SCAN+rVV10, shifted by a fit to the scale of the DFT code's r²SCAN. Only the shift depends on structures that a learned potential relaxed."]}, "run_times": {"this_property": ["r²SCAN DFPT Γ-point phonons, permittivity and Born charges with their ground state (18 atoms, 36 k-points, further k-points of its own for the field's response): 46 s on 16 vCPUs (AMD EPYC).", "r²SCAN DFPT Raman tensors and χ⁽²⁾ with their ground state (18 atoms, 18 k-points, 48-point k-mesh for the density and further k-points of its own for the field's response): 61 s on 16 vCPUs (AMD EPYC).", "Together these used 29 vCPU-minutes."]}}